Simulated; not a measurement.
{"formula": "SrZrBr6", "space_group": "C2/m", "property": "refractive index and optical absorption", "method": {"name": "r²SCAN+rVV10 by independent particles, moved to HSE06's gap, without excitons, local fields, phonons or spin–orbit coupling", "program": "dft", "known_error": "In our tests on 54 crystals with direct gaps over 1.2 eV, it missed the refractive index measured below the gap by 3% on average, while Abbe numbers were about a quarter too high, and absorption near the edge was often only half the measured."}, "notes": ["Local fields would lower the index and the absorption most for light polarised perpendicular to its layers. In our tests on four layered semiconductors, that index less the one within the layers was 0.2 to 0.6 too high, so a large birefringence may be half the real one, and a small one many times too small or of the wrong sign.", "The onsets share the error of HSE06's gap. In our tests on 150 semiconductors to which it gave 1 to 4 eV, HSE06 missed the measured gap by 0.3 eV on average, and was up to about 1 eV too narrow in ionic ones.", "Coordinates of k are in the reciprocal axes of the conventional cell.", "The remaining notes are on the crystal's structure and ground state.", "The gap of a halide in r²SCAN+rVV10 is typically 25 to 35% too narrow, by our tests."], "caution": "Some of these results are doubtful; see the notes after them.", "values": {"refractive_index_at_long_wavelengths": 1.95, "electronic_permittivity": 3.8, "refractive_index_at_589_nm": 2.03, "refractive_index_at_589_nm_by_polarisation": {"along b": 2.01, "at 37° from c": 2.02, "at 21° from a": 2.05}, "birefringence_at_long_wavelengths": 0.033, "birefringence_at_589_nm": 0.042, "abbe_number": 16, "onset_of_direct_absorption_at_1_per_μm_eV": 3.86, "onset_above_band_gap_eV": 0.2, "onset_of_direct_absorption_at_10_per_μm_eV": 4.02, "direct_absorption_at_589_nm_per_μm": 0, "efficiency_of_an_ideal_solar_cell_0.5_μm_thick_by_direct_absorption_percent": 0.2}, "structure": {"cell": {"a": 7.147, "b": 11.414, "c": 6.908, "beta": 106.28}, "sites": [["Sr", "2a", 0, 0, 0], ["Zr", "2d", 0, 0.5, 0.5], ["Br", "4i", 0.2475, 0, 0.7099], ["Br", "8j", 0.2023, 0.3349, 0.7355]], "relaxed_in": "r²SCAN+rVV10", "starting_structure": "a calculated one from the Alexandria database"}, "ground_state": {"method": "r²SCAN+rVV10", "program": "dft", "energy_above_hull_meV_per_atom": 41, "magnetic_order": "none"}, "notes_on_the_results": {"notes": ["Every transition is moved up by 0.76 eV, which makes the least direct gap 3.79 eV, as in HSE06. The band gap in HSE06 is 3.65 eV, and without phonons nothing is absorbed between the two.", "The transition across r²SCAN+rVV10's least direct gap, at a point near k = (0.33, 1, −0.33), is weak: its Kane energy 2|p|²/m is 0.09 eV, as a mean over polarisations. The first transition at that point whose mean Kane energy is 1 eV or more lies 0.64 eV higher.", "Some polarisation reaches 1 per μm at 3.81 eV, and at 3.90 eV all of them do, a spread of 0.10 eV. The first polarisation lies along b and the last at 3° from c, 90° apart.", "Up to 11 eV, the mean ε₂, smoothed by 0.1 eV, has peaks of 5.9 at 4.7 eV, 3.0 at 6.5 eV, 4.4 at 8.0 eV and 3.7 at 9.7 eV.", "Spin–orbit coupling, which is left out, narrows the least direct gap by 0.07 eV, and may move the onsets by as much."]}, "run_times": {"this_property": ["HSE06 single point with band energies (8 atoms, 36 k-points, bands at 6 k-points): 15 s on 16 vCPUs (Intel Xeon).", "r²SCAN+rVV10 single point with independent-particle optics (8 atoms, 64 k-points, 89 bands, k·p interpolation between the k-points): 70 s on 4 vCPUs (Intel Xeon).", "r²SCAN+rVV10 single point with independent-particle optics (8 atoms, 64 k-points, 1 k-point for the optics, 30 empty bands): 34 s on 4 vCPUs (Intel Xeon).", "Together these used 11 vCPU-minutes."]}}